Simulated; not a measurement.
{"formula": "GaPBr", "space_group": "R-3m", "property": "relaxed structure and formation energy", "method": {"name": "r²SCAN+rVV10", "program": "dft", "known_error": "On layered crystals in our tests, it missed measured formation enthalpies by 0.08 eV per atom and volumes by 1.9% on average. Its competing phases and elements may have used any of our builds. Put on one zero, their energies agreed within 0.13 meV per atom in nine of ten, but about one magnetic run in fifty ended in another state."}, "notes": ["A learned potential took the relaxation's first steps, and DFT finished it. No distortion of lower symmetry was looked for, except any that an order of spins or orbitals brings, so the crystal may be unstable against one.", "The hull is built from a list of measured and predicted phases of these elements, in the same method. Most of those were relaxed by a learned potential and then loosely by DFT, which in a few left the potential's cell as it was.", "Our list of phases has no other structure of this formula, so none was compared."], "caution": "Some of these results are doubtful; see the notes after them.", "structure": {"cell": {"a": 3.898, "c": 33.94}, "sites": [["Ga", "6c", 0, 0, 0.2225], ["P", "6c", 0, 0, 0.4676], ["Br", "6c", 0, 0, 0.2894]], "relaxed_in": "r²SCAN+rVV10", "before_relaxation": {"source": "a calculated one from the Alexandria database", "space_group": "C2/m", "cell": {"a": 6.87, "b": 3.967, "c": 12.023, "beta": 99.68}, "sites": [["Ga", "4i", 0.2136, 0, 0.1608], ["P", "4i", 0.4728, 0, 0.9065], ["Br", "4i", 0.2713, 0, 0.3545]]}}, "values": {"formation_energy_eV_per_atom": -0.607, "energy_above_hull_meV_per_atom": 27, "cohesive_energy_eV_per_atom": 3.29, "band_gap_eV": 1.01, "gap_is_direct": true, "least_direct_gap_eV": 1.01, "density_g_per_cm3": 4.03, "volume_Å3_per_atom": 24.81, "magnetic_order": "none", "dimensions_of_bonding": 2, "is_polar": false, "nearest_neighbours_Å": {"P–P": 2.2, "Ga–Br": 2.27}, "neighbours": {"Ga": "1 Br at 2.27 Å and 3 P at 2.39 Å [GaBrP₃ tetrahedron]", "P": "1 P at 2.20 Å and 3 Ga at 2.39 Å", "Br": "1 Ga at 2.27 Å"}, "shortest_distances_of_other_pairs_Å": {"Ga–Ga": 3.9}, "lowest_mixture_of_other_formulas": [{"formula": "GaBr3", "space_group": "P2_1/c", "share_of_atoms": 0.444, "formation_energy_eV_per_atom": -0.912, "structure_is_from": "the Materials Project"}, {"formula": "GaP", "space_group": "F-43m", "share_of_atoms": 0.444, "formation_energy_eV_per_atom": -0.515, "structure_is_from": "the Materials Project"}, {"formula": "P", "share_of_atoms": 0.111}], "energy_above_that_mixture_meV_per_atom": 27}, "notes_on_the_results": {"notes": ["The crystal's relaxation began in space group C2/m with 6 atoms in the primitive cell, and ended within 0.03 Å of the higher symmetry of space group R-3m.", "Through its 3 P and 1 Br, Ga shares corners with 6 Ga (Ga–P–Ga 110°).", "The strongest bonds, judged by their lengths, form layers, and the shortest contact between those is Br–Br at 3.74 Å.", "The formation energy is relative to α-Ga, black P (measured enthalpies usually start from red P or else from white P, which lies higher) and solid Br₂.", "No moments survive from a start with parallel spins.", "The band gap is direct, at the zone-boundary point k = (0, 0, 1.5). The conduction bands are as low at Γ, to within 0.01 eV. Here k is in the reciprocal axes of the conventional cell.", "At its size, the gap in r²SCAN+rVV10 is typically 20 to 40% too narrow, by our tests, and can be under half the real one."]}, "run_times": {"relaxation_and_ground_state": ["The learned potential PET-MAD, first guess at the structure, which DFT may not use (6 atoms): 13 s on 4 vCPUs (AMD EPYC).", "r²SCAN+rVV10 single point (6 atoms, 64 k-points, spin-polarised): 13 s on 4 vCPUs (Intel Xeon).", "r²SCAN+rVV10 relaxation, 2 runs (6 atoms): 4 s (120 k-points, 8 steps) and 15 s (300 k-points, 5 steps) on 16 vCPUs.", "r²SCAN+rVV10 single point with band energies, 2 runs (6 atoms, 72 k-points): 6 s (bands at 22 k-points) and 16 s (bands at 137 k-points) on 4 vCPUs (Intel Xeon).", "Together these used 8.3 vCPU-minutes."]}}